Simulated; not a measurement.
{"formula": "LaPd2Pt", "space_group": "P4/mmm", "property": "plasma frequency and Fermi velocity", "method": {"name": "r²SCAN", "program": "The DFT code and BoltzTraP2 26.3.1", "known_error": "In our tests on 28 metals, its plasma frequencies missed the measured ones by 13% in the median and were mostly too high, most of all in the magnets Fe and FeSn, at 1.7 and 2.6 times the measured."}, "notes": ["BoltzTraP2 interpolated the bands from 252 irreducible k-points. The sums over the Fermi surface are at 300 K, without spin–orbit coupling. The plasma frequency is Drude's, unscreened. All electrons are taken to have one mean free path λ, which isn't calculated. Correlations that make electrons heavier are left out."], "values": {"plasma_frequency_eV": 4.66, "rms_fermi_velocity_1e5_m_per_s": 7.96, "resistivity_times_mean_free_path_1e-16_ohm_m2": 18.6, "lowest_plasma_frequency_eV": 4.44, "highest_plasma_frequency_eV": 5.08, "resistivity_times_mean_free_path_along_best_axis_1e-16_ohm_m2": 16.1, "resistivity_times_mean_free_path_along_worst_axis_1e-16_ohm_m2": 20.2}, "structure": {"cell": {"a": 4.214, "c": 4.194}, "sites": [["La", "1a", 0, 0, 0], ["Pd", "2e", 0, 0.5, 0.5], ["Pt", "1c", 0.5, 0.5, 0]], "relaxed_in": "r²SCAN", "starting_structure": "a calculated one from the Alexandria database"}, "ground_state": {"method": "r²SCAN", "program": "dft", "energy_above_hull_meV_per_atom": 33, "magnetic_order": "none"}, "notes_on_the_results": {"notes": ["The plasma frequency is 4.44 eV in the ab plane and 5.08 along c, with a root mean square of 4.66. On their own k-mesh, these sums have 0.24 states per eV and atom at the Fermi level.", "The resistivity times λ is 20.2 × 10⁻¹⁶ Ω m² in the ab plane and 16.1 along c, with a harmonic mean of 18.6.", "The remaining notes are on the crystal's structure and ground state.", "Spin–orbit coupling takes the ground state's density of states at the Fermi level from 0.26 to 0.31 per eV per atom."]}, "run_times": {"this_property": ["r²SCAN single point with band energies, 3 runs (4 atoms, 588 k-points): from 9 s (bands at 105 k-points) to 12 s (bands at 320 k-points) on 4 vCPUs (AMD EPYC), summing to 32 s.", "BoltzTraP2, band interpolation and Boltzmann transport, 2 runs (4 atoms, 4 bands): 8 s (105 irreducible k-points) and 11 s (252 irreducible k-points) on 4 vCPUs (AMD EPYC).", "Together these used 3.4 vCPU-minutes."]}}